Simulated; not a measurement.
{"formula": "CaCo4O8", "space_group": "C2/m", "property": "band gap and magnetic moments under pressure", "method": {"name": "r²SCAN+U (U = 2.3 eV on Co), from cells of slightly less and more volume with the shape and atoms relaxed, at 0 K", "program": "dft", "known_error": "In our tests of r²SCAN on nine mostly stiff crystals without moments, the gap's dE/d ln V was on average 1.0 eV from the measured one and its dE/dP 7 meV per GPa, though a soft crystal's error per GPa can be many times that, and those tests say nothing of a magnet's slopes."}, "notes": ["The remaining notes are on the crystal's structure and ground state.", "In our tests on oxides, the gap in r²SCAN with a U missed measured ones by 0.5 eV on average, and was about as often too wide as too narrow.", "r²SCAN+U can choose the wrong magnetic order, or give one to a crystal that really has none."], "caution": "Some of these results are doubtful; see the notes after them.", "values": {"gap_slope_with_pressure_meV_per_GPa": -3.5, "gap_slope_with_log_volume_eV": 0.69, "least_direct_gap_slope_with_log_volume_eV": 0.64, "log_moment_slope_with_log_volume": 1.5, "hydrostatic_bulk_modulus_GPa": 196}, "structure": {"cell": {"a": 12.432, "b": 2.866, "c": 8.7, "beta": 129.83}, "sites": [["Ca", "2a", 0, 0, 0], ["Co", "4i", 0.1407, 0, 0.4677], ["Co", "4i", 0.3355, 0, 0.1786], ["O", "4i", 0.0456, 0, 0.7556], ["O", "4i", 0.299, 0, 0.9327], ["O", "4i", 0.3407, 0, 0.6614], ["O", "4i", 0.3701, 0, 0.4097]], "relaxed_in": "r²SCAN+U (U = 2.3 eV on Co)", "starting_structure": "a calculated one from the Alexandria database"}, "ground_state": {"method": "r²SCAN+U", "program": "dft", "energy_above_hull_meV_per_atom": 79, "band_gap_eV": 0.65, "magnetic_order": "antiferromagnetic"}, "notes_on_the_results": {"notes": ["With 2% less and more volume (steps of 0.02 in ln V), and the shape and atoms relaxed, in the same magnetic order, the pressure changes by +4.11 and −3.74 GPa, which is a bulk modulus of 196 GPa. Each 1% of volume changes a by 0.55%, b by 0.29% and c by 0.37%, and the angles too.", "The r²SCAN+U gap changes by −11 meV when squeezed and by +16 meV when stretched, so dE/d ln V is 0.69 eV and dE/dP is −3.5 meV per GPa.", "The least direct gap changes by −12 meV when squeezed and by +14 meV when stretched, so its dE/d ln V is 0.64 eV and its dE/dP is −3.3 meV per GPa.", "The integral of the spin density's size, which is 0.17 μB per atom, changes by −3.14% when squeezed and by +2.85% when stretched, so d ln m/d ln V is 1.50.", "A slope of under 1 eV in the volume is within the method's error, so even its sign is unsure.", "The remaining notes are on the crystal's structure and ground state.", "Another structure of this formula, one from the Materials Project in space group C2/m too but 25% larger in volume, lies 41 meV per atom below the crystal."]}, "run_times": {"this_property": ["r²SCAN+U relaxation in a fixed cell, 7 runs (13 atoms, 324 k-points, spin-polarised): from 15 s (1 step) to 1.8 min (5 steps) on 16 vCPUs, summing to 5.2 min.", "r²SCAN+U single point with band energies, 3 runs (13 atoms, 324 k-points, bands at 65 k-points, spin-polarised): 14 to 15 s each on 16 vCPUs (AMD EPYC), summing to 43 s.", "Together these used 94 vCPU-minutes."]}}